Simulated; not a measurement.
{"title": "H₂O forming from OH and a neighbouring OH, on bare tetragonal SrTiO₃(001), TiO₂-ended (after 2 HBr)", "sort": "an anion's removal by a neighbour's proton", "process": "chemical etching, by neutral molecules or atoms in a vacuum, with no ions, light or solvent", "equation": "*OH + *OH → *O + H₂O(g)", "notation": "A star marks an atom that is bound to the rest of the solid, a dot a dangling bond, and (g) one molecule or atom in the gas.", "surface": "bare tetragonal SrTiO₃(001), TiO₂-ended. The surface had already been through *Ti + *O + HBr(g) → *Ti–Br + *O–H. Then came *Ti + *O + HBr(g) → *Ti–Br + *O–H. Each earlier step gave the lowest such product that a search found, whatever its barrier.", "series": [{"series": "An anion takes a neighbour's proton and leaves (the earlier steps: 2 × HBr)", "what_changes": "the surface and its site", "here": "bare tetragonal SrTiO₃(001), TiO₂-ended; OH"}], "method": {"slab": "The slab was cut from the bulk crystal, with 5 planes, of which the lowest 2 are held. Its back is bare and relaxed. For this record DFT relaxed all but the 40 held atoms of the slab's 108 (Sr₁₆Ti₂₄H₂O₆₄Br₂), in a periodic cell of 11.00 by 11.00 Å at 90° (1.21 nm²) that is 22.5 Å high.", "dft": "Plane-wave PAW DFT, with a cutoff of 540 eV (around which the plane waves fade out), a 2×2 mesh of k-points shifted from Γ by 0.5 and 0.5 of a step, Gaussian smearing of 0.01 eV and a dipole correction. Each gas is one molecule in a box, at the same cutoff. Structures were converged on r²SCAN+rVV10's own forces, to 0.03 eV/Å unless a doubt says otherwise, by our optimiser, in which a learned potential only chooses the next point. Each energy is then a single point with a search for lower electronic states, magnetic ones included. The values in HSE06-D3(BJ), rev-vdW-DF2, RPBE and ωB97M-V are such single points on r²SCAN+rVV10's structures, and not those methods' own minima or saddles. RPBE has no dispersion term, so can put a state that dispersion binds, as it does a large adsorbed molecule, far too high.", "search": "Paths were searched with the potential PET-MAD (PET-MAD-S 1.6, learned from r²SCAN without spin), with D3(BJ) added. From 2 choices of reacting atoms it relaxed 105 poses with the bonds half made, tried to climb from 11 of them to saddles, and drove the bonds from 10 other starts, and found 21 paths, repeats included. 4 of the lowest paths were then tried in DFT. The record gives the lowest, preferring those without side reactions. Each saddle has a negative curvature in DFT, and was followed down on both sides. A lower path, or another reaction altogether, may exist. Beside those counts, a second search from 29 new starts, with another learned potential, offered DFT one further path. The lowest product was also sought by a second search, from new starts.", "zero_point_terms": "They are harmonic, from the vibrations of 19 atoms at and around the reacting bonds, with all the others held.", "warnings": "The optimiser's points go through the program's interface for dynamics, which can warn of a trajectory's energy whenever the search jumps to an unrelated structure. A real change of electronic state at a given structure shows against its single point, and is then listed as a doubt."}, "known_errors": ["This sort of step hasn't been checked against measurements. Where 17 saddles from the same search were set against experiments, mostly for small molecules on silicon and metals, r²SCAN+rVV10's energy from the gas was off by 0.38 eV on average (70% of their mean size), and too low in 16.", "In a random 44 steps with a whole barrier, a harder search from another seed moved that by a mean 0.04 eV (3%), and lowered no highest saddle by over 0.05 eV, but in two it found only a barrier 0.3 or 0.5 eV (5 or 48%) higher. Of eight with a partial or stray path, it lowered one by 1.05 eV (75% of those barriers' mean). Of 11 with no barrier, it gave a saddle in one. ", "Energies are electronic ones, extrapolated to no smearing, with no zero-point, thermal or entropy terms and no spin–orbit coupling. They hold for this slab and coverage, and the slab's size wasn't varied for this case.", "A surface that earlier steps prepared may not be in its lowest form. "], "doubts": ["This slab is the plain cut of the crystal's low-temperature form, and leaves out any reconstruction of the real face."], "reacting_bonds": {"mechanism_searched": "A proton moves from OH to OH, which leaves as H₂O.", "site_and_mechanism": "directly", "bonds_to_form": ["O89–H108"], "bonds_to_break": ["O99–H108"], "bonds_free_to_break_or_stay": ["O89–Sr65", "O89–Sr69", "O89–Ti81", "O89–Ti85"]}, "outcome": "One saddle was found on the path. The step's largest rise is from the surface before the step to the products apart.", "values": [{"quantity": "barrier", "definition": "The energy of the saddle less that of the surface before the step.", "eV": {"r²SCAN+rVV10": 0.92, "HSE06-D3(BJ)": 0.97, "rev-vdW-DF2": 0.81, "RPBE": 0.8, "ωB97M-V": 1.09}, "agreement": "The slab's 4 methods with dispersion span 0.28 eV, or 30% of r²SCAN+rVV10's value.", "zero_point_term_to_add_eV": {"r²SCAN+rVV10": -0.08}}, {"quantity": "reverse barrier", "definition": "The energy of the saddle less that of the path's end.", "eV": {"r²SCAN+rVV10": 0.15, "HSE06-D3(BJ)": 0.14, "rev-vdW-DF2": 0.13, "RPBE": 0.19, "ωB97M-V": 0.24}, "agreement": "The slab's 4 methods with dispersion span 0.11 eV, or 73% of r²SCAN+rVV10's value.", "zero_point_term_to_add_eV": {"r²SCAN+rVV10": -0.09}}, {"quantity": "largest rise", "definition": "Each method's own largest rise from one state to a later one, between the reactants and the products, among the states that it calculated. In r²SCAN+rVV10 it's from the surface before the step to the products apart. In r²SCAN+rVV10 its surface after the step lies 0.58 eV above the lowest product found, so a better way to the gas may need up to that much less.", "eV": {"r²SCAN+rVV10": 2.13, "HSE06-D3(BJ)": 2.06, "rev-vdW-DF2": 1.76, "RPBE": 1.02, "ωB97M-V": 2.22}, "agreement": "The slab's 4 methods with dispersion span 0.46 eV, or 22% of r²SCAN+rVV10's value.", "zero_point_term_to_add_eV": {"r²SCAN+rVV10": -0.1}}, {"quantity": "reaction energy", "definition": "The energy of the products apart less that of the surface before the step. It's negative where the step releases energy. The surface after was relaxed from this path's end, and may not be in its lowest form.", "eV": {"r²SCAN+rVV10": 2.13, "HSE06-D3(BJ)": 2.06, "rev-vdW-DF2": 1.76, "RPBE": 1.02, "ωB97M-V": 2.22}, "agreement": "The slab's 4 methods with dispersion agree on the sign, and span 0.46 eV, or 22% of r²SCAN+rVV10's value. RPBE, without dispersion, has the same sign as r²SCAN+rVV10.", "zero_point_term_to_add_eV": {"r²SCAN+rVV10": -0.1}}, {"quantity": "reaction energy to the lowest product found", "definition": "The same equation's energy, to the lowest product of a separate search over sites and conformers, which a learned potential proposed and DFT relaxed. No path to that product was calculated. This case's series take this value. Its route or site: directly. In it Ti83 is bonded to O103, O91, O79, O95 and Br107; Ti85 is bonded to O102, O96, O73, O89 and Br107; O89 is bonded to Ti81, Ti85, Sr69 and Sr65. The lowest product also has Ti83–Br107 formed, which its energy includes.", "eV": {"r²SCAN+rVV10": 1.55, "HSE06-D3(BJ)": 1.47, "rev-vdW-DF2": 1.26, "RPBE": 0.73, "ωB97M-V": 1.56}, "agreement": "The slab's 4 methods with dispersion agree on the sign, and span 0.30 eV, or 19% of r²SCAN+rVV10's value. RPBE, without dispersion, has the same sign as r²SCAN+rVV10."}, {"quantity": "reaction energy before anything leaves", "definition": "The energy of the path's end less that of the surface before the step.", "eV": {"r²SCAN+rVV10": 0.78, "HSE06-D3(BJ)": 0.82, "rev-vdW-DF2": 0.68, "RPBE": 0.61, "ωB97M-V": 0.86}, "agreement": "The slab's 4 methods with dispersion agree on the sign, and span 0.18 eV, or 23% of r²SCAN+rVV10's value. RPBE, without dispersion, has the same sign as r²SCAN+rVV10.", "zero_point_term_to_add_eV": {"r²SCAN+rVV10": 0.01}}, {"quantity": "desorption energy of what leaves", "definition": "The energy of the products apart less that of the path's end. It includes the surface's relaxation afterwards, and no barrier to it was searched for. In r²SCAN+rVV10 its surface after the step lies 0.58 eV above the lowest product found, so a better way to the gas may need up to that much less.", "eV": {"r²SCAN+rVV10": 1.35, "HSE06-D3(BJ)": 1.24, "rev-vdW-DF2": 1.08, "RPBE": 0.4, "ωB97M-V": 1.36}, "agreement": "The slab's 4 methods with dispersion agree on the sign, and span 0.28 eV, or 21% of r²SCAN+rVV10's value. RPBE, without dispersion, has the same sign as r²SCAN+rVV10.", "zero_point_term_to_add_eV": {"r²SCAN+rVV10": -0.11}}], "rate_constants": {"about": "log₁₀ of rates in s⁻¹ over one saddle at one site, by harmonic transition-state theory. Each takes its method's energies, and r²SCAN+rVV10's quantum vibrations of the atoms that the zero-point terms cover, with those under 50 cm⁻¹ raised to that. The spread is that of the methods with dispersion. It isn't the whole error, since tunnelling, other paths, anharmonic motion and the other atoms' entropy are left out. None is given where a barrier is too low for the theory, or from a molecule that the method binds by under 3kT. They haven't been checked against measurements, and aren't rates of growth or etching.", "tables": [{"of": "From the surface before the step over the saddle. The products lie above this saddle, so the whole step can be far slower.", "rates": [{"celsius": 25, "log10_per_second": {"r²SCAN+rVV10": -1.6, "HSE06-D3(BJ)": -2.3, "rev-vdW-DF2": 0.4, "RPBE": 0.5, "ωB97M-V": -4.4}, "spread_in_decades": 4.8}, {"celsius": 250, "log10_per_second": {"r²SCAN+rVV10": 4.6, "HSE06-D3(BJ)": 4.2, "rev-vdW-DF2": 5.7, "RPBE": 5.8, "ωB97M-V": 3.0}, "spread_in_decades": 2.7}, {"celsius": 600, "log10_per_second": {"r²SCAN+rVV10": 7.8, "HSE06-D3(BJ)": 7.6, "rev-vdW-DF2": 8.5, "RPBE": 8.6, "ωB97M-V": 6.9}, "spread_in_decades": 1.6}]}, {"of": "Backwards from the path's end over the saddle.", "rates": [{"celsius": 25, "log10_per_second": {"r²SCAN+rVV10": 11.3, "HSE06-D3(BJ)": 11.3, "rev-vdW-DF2": 11.6, "RPBE": 10.6, "ωB97M-V": 9.7}, "spread_in_decades": 1.9}, {"celsius": 250, "log10_per_second": {"r²SCAN+rVV10": 11.6, "HSE06-D3(BJ)": 11.6, "rev-vdW-DF2": 11.8, "RPBE": 11.2, "ωB97M-V": 10.7}, "spread_in_decades": 1.1}, {"celsius": 600, "log10_per_second": {"r²SCAN+rVV10": 11.8, "HSE06-D3(BJ)": 11.8, "rev-vdW-DF2": 11.9, "RPBE": 11.6, "ωB97M-V": 11.3}, "spread_in_decades": 0.6}]}]}, "states": {"about": "All of these are r²SCAN+rVV10's, unless a key names another method. An atom's number is its place in the cell, and a bonded neighbour is any atom within about 1.3 times the sum of the covalent radii, which at a saddle can be a mere contact. Energies count from the surface before the step, with any arriving gas far away. An imaginary wavenumber is from DFT's curvature along a direction that the optimiser's model gave, so its size is a lower limit. Stiff vibrations are the harmonic ones above 1300 cm⁻¹, of the atoms around the reacting bonds alone. A slab's gap and edges are those of the whole thin slab at its k-points, surface states and underside included, so they aren't the material's own. Those points omit Γ, so they can overstate even the slab's gap, and serve only to compare states. Where a molecule has no bound empty level, its LUMO is a state of its box. The dipole is the whole cell's, and is positive where its positive end is on top.", "in_order": [{"state": "the surface before the step", "is": "a minimum", "energy_eV": 0.0, "lengths_Å": {"O89–H108": 2.39, "O99–H108": 0.97, "O89–Sr65": 2.62, "O89–Sr69": 2.81, "O89–Ti81": 2.15, "O89–Ti85": 2.18}, "stiff_vibrations_per_cm": [3567, 3710], "bonded_neighbours_Å": {"Sr65": "12 O at 2.59 to 2.97", "Sr69": "12 O at 2.58 to 2.97", "Ti81": "O101 1.83, O93 1.84, O77 2.12, O97 2.13, O89 2.15, Br105 2.43", "Ti85": "O96 1.79, O102 1.83, O73 2.09, O99 2.18, O89 2.18, Br107 2.45", "O89": "H106 0.98, Ti81 2.15, Ti85 2.18, Sr65 2.62, Sr69 2.81", "O99": "H108 0.97, Ti83 2.11, Ti85 2.18, Sr69 2.71, Sr67 3.05", "H108": "O99 0.97"}, "bader_charges_e": {"Sr65": 1.62, "Sr69": 1.63, "Ti81": 2.26, "Ti85": 2.25, "O89": -1.33, "O99": -1.3, "H108": 0.59}, "gap_eV": {"r²SCAN+rVV10": 1.85, "HSE06-D3(BJ)": 3.0}, "band_edges_from_the_vacuum_eV": {"r²SCAN+rVV10": {"highest_filled": -6.73, "lowest_empty": -4.88}, "HSE06-D3(BJ)": {"highest_filled": -7.45, "lowest_empty": -4.45}}, "dipole_e_Å": -0.72}, {"state": "the path's start", "is": "a minimum", "energy_eV": 0.0, "lengths_Å": {"O89–H108": 2.4, "O99–H108": 0.97, "O89–Sr65": 2.62, "O89–Sr69": 2.8, "O89–Ti81": 2.15, "O89–Ti85": 2.18}}, {"state": "the saddle", "is": "a saddle", "energy_eV": 0.92, "lengths_Å": {"O89–H108": 1.1, "O99–H108": 1.4, "O89–Sr65": 3.23, "O89–Sr69": 2.92, "O89–Ti81": 2.36, "O89–Ti85": 2.23}, "angles_deg": {"O99–H108–O89": 147, "Sr65–O89–H108": 126, "Sr69–O89–H108": 61, "Ti81–O89–H108": 124, "Ti85–O89–H108": 73}, "imaginary_wavenumber_per_cm": 498, "stiff_vibrations_per_cm": [1579, 1783, 3465], "bonded_neighbours_Å": {"Sr65": "11 O at 2.57 to 2.96", "Sr69": "12 O at 2.62 to 2.92", "Ti81": "O93 1.78, O101 1.84, O77 2.07, O97 2.08, O89 2.36, Br105 2.47", "Ti85": "O96 1.77, O102 1.80, O73 2.16, O99 2.17, O89 2.23, Br107 2.44", "O89": "H106 0.98, H108 1.10, Ti85 2.23, Ti81 2.36, Sr69 2.92", "O99": "Ti83 1.93, Ti85 2.17, Sr69 2.69, Sr67 2.85", "H108": "O89 1.10"}, "bader_charges_e": {"Sr65": 1.62, "Sr69": 1.62, "Ti81": 2.24, "Ti85": 2.22, "O89": -1.31, "O99": -1.29, "H108": 0.62}, "gap_eV": {"r²SCAN+rVV10": 1.82, "HSE06-D3(BJ)": 2.98}, "dipole_e_Å": -0.74}, {"state": "the path's end", "is": "a minimum", "energy_eV": 0.78, "lengths_Å": {"O89–H108": 0.98, "O99–H108": 2.57, "O89–Sr65": 3.2, "O89–Sr69": 3.17, "O89–Ti81": 2.32, "O89–Ti85": 2.33}, "stiff_vibrations_per_cm": [1584, 3593, 3642], "bonded_neighbours_Å": {"Sr65": "11 O at 2.60 to 2.95", "Sr69": "11 O at 2.60 to 2.92", "Ti81": "O93 1.78, O101 1.85, O97 2.03, O77 2.11, O89 2.32, Br105 2.47", "Ti85": "O96 1.77, O102 1.85, O99 2.04, O73 2.10, O89 2.33, Br107 2.48", "O89": "H108 0.98, H106 0.98, Ti81 2.32, Ti85 2.33", "O99": "Ti83 1.88, Ti85 2.04, Sr69 2.62, Sr67 2.72", "H108": "O89 0.98"}, "bader_charges_e": {"Sr65": 1.62, "Sr69": 1.62, "Ti81": 2.24, "Ti85": 2.23, "O89": -1.27, "O99": -1.26, "H108": 0.64}, "gap_eV": {"r²SCAN+rVV10": 1.82, "HSE06-D3(BJ)": 2.97}, "dipole_e_Å": -0.72}, {"state": "the surface after the step", "is": "a minimum", "bonded_neighbours_Å": {"Sr65": "11 O at 2.56 to 2.91", "Sr69": "11 O at 2.60 to 2.92", "Ti81": "O93 1.76, O101 1.85, O97 2.02, O77 2.11, Br105 2.40", "Ti85": "O96 1.76, O102 1.85, O99 2.03, O73 2.10, Br107 2.40", "O99": "Ti83 1.87, Ti85 2.03, Sr69 2.60, Sr67 2.69"}, "bader_charges_e": {"Sr65": 1.61, "Sr69": 1.61, "Ti81": 2.19, "Ti85": 2.19, "O99": -1.25}, "gap_eV": {"r²SCAN+rVV10": 1.82, "HSE06-D3(BJ)": 2.97}, "band_edges_from_the_vacuum_eV": {"r²SCAN+rVV10": {"highest_filled": -6.78, "lowest_empty": -4.96}, "HSE06-D3(BJ)": {"highest_filled": -7.51, "lowest_empty": -4.54}}, "dipole_e_Å": -0.76}, {"state": "the leaving gas", "is": "a molecule of H₂O", "lengths_Å": {"O89–H108": 0.96}, "stiff_vibrations_per_cm": [1642, 3810, 3912], "bonded_neighbours_Å": {"O89": "H108 0.96, H106 0.96", "H108": "O89 0.96"}, "bader_charges_e": {"O89": -1.13, "H108": 0.57}, "homo_lumo_gap_eV": {"r²SCAN+rVV10": 7.22, "HSE06-D3(BJ)": 7.97}}]}, "structures": {"about": "Positions in Å of the reacting groups and the atoms that hold them, with the vacuum along +z. The minima and saddles are r²SCAN+rVV10's. The slab is periodic in its plane, so two bonded atoms may be printed a cell apart.", "the path's start": "Sr65 2.69 0.03 11.98; Sr67 -2.78 -0.03 11.90; Sr69 0.03 2.71 11.99; O73 -0.01 0.13 11.89; O77 2.72 2.69 11.84; Ti81 2.82 2.97 13.94; Ti83 -2.90 2.78 13.69; Ti85 -0.02 -0.29 13.93; O89 1.48 1.30 13.92; O93 4.17 4.18 13.61; O96 -1.40 -1.38 13.63; O97 4.22 1.39 13.70; O99 -1.26 1.51 14.04; O101 1.42 4.11 13.69; O102 1.36 -1.45 13.63; Br105 2.91 2.82 16.37; H106 1.73 1.08 14.84; Br107 0.10 -0.27 16.38; H108 -0.69 2.02 14.64", "the saddle": "Sr65 2.69 -0.01 11.94; Sr67 -2.77 -0.01 11.91; Sr69 0.00 2.76 11.87; O73 0.07 0.14 11.88; O77 2.64 2.63 11.87; Ti81 2.86 3.02 13.90; Ti83 -2.78 2.68 13.69; Ti85 -0.10 -0.34 13.97; O89 1.08 1.52 14.28; O93 4.18 4.17 13.58; O96 -1.41 -1.45 13.53; O97 4.10 1.36 13.69; O99 -1.29 1.47 13.85; O101 1.44 4.17 13.68; O102 1.37 -1.34 13.70; Br105 2.96 2.87 16.36; H106 1.33 1.50 15.22; Br107 -0.26 -0.45 16.40; H108 0.01 1.81 14.26", "the path's end": "Sr65 2.71 -0.02 11.91; Sr67 -2.79 -0.02 11.89; Sr69 0.01 2.73 11.92; O73 0.11 0.14 11.87; O77 2.65 2.62 11.87; Ti81 2.93 3.03 13.93; Ti83 -2.73 2.64 13.68; Ti85 -0.17 -0.27 13.91; O89 1.37 1.40 14.46; O93 4.19 4.21 13.52; O96 -1.41 -1.46 13.52; O97 4.10 1.38 13.72; O99 -1.34 1.39 13.71; O101 1.43 4.08 13.72; O102 1.36 -1.29 13.73; Br105 3.15 3.07 16.39; H106 1.91 0.87 15.08; Br107 -0.38 -0.29 16.38; H108 0.79 1.93 15.04"}, "run_times": ["search for the lowest product with the learned potential PET-MAD and D3(BJ), 3 runs (106 to 108 atoms): 371 to 490 s each on 16 vCPUs (AMD EPYC, Intel Xeon).", "r²SCAN+rVV10 relaxation, with the learned potential PET-MAD choosing the steps, 12 runs (104 to 108 atoms): 67 to 276 s each on 16 vCPUs (AMD EPYC, AMD EPYC 9755, Intel Xeon).", "r²SCAN+rVV10 single point, with a search for lower electronic states, 16 runs (104 to 108 atoms): 174 to 616 s each on 16 vCPUs (AMD EPYC, Intel Xeon, Intel Xeon 6975P-C).", "r²SCAN+rVV10 relaxation of a molecule in the DFT code, with the learned potential PET-MAD choosing the steps, 2 runs (2 to 3 atoms): 13 to 35 s each on 8 vCPUs (AMD EPYC, Intel Xeon).", "r²SCAN+rVV10 single point of a molecule in the DFT code, with a search for lower electronic states, 2 runs (2 to 3 atoms): 16 to 30 s each on 8 vCPUs (AMD EPYC, Intel Xeon).", "relaxations with the learned potential PET-MAD and D3(BJ), 2 runs (105 to 108 atoms): 123 to 290 s each on 8 vCPUs (AMD EPYC, Intel Xeon).", "search for the step's paths with the learned potential PET-MAD and D3(BJ) (108 atoms): 741 s on 16 vCPUs (Intel Xeon).", "starts for a second search with the learned potential PET-MAD and D3(BJ) (108 atoms): 325 s on 8 vCPUs (Intel Xeon).", "searches for saddles and their ends with a learned potential, and not DFT (108 atoms): 23 s on one shared H100.", "single points on a second search's paths with the learned potential PET-MAD and D3(BJ) (108 atoms): 133 s on 4 vCPUs (AMD EPYC).", "r²SCAN+rVV10 search for saddles and their ends in the DFT code, with the learned potential PET-MAD choosing the steps (108 atoms): 1,424 s on 16 vCPUs (AMD EPYC).", "first guesses at the step's saddles with the learned potential PET-MAD and D3(BJ) (108 atoms): 423 s on 16 vCPUs (AMD EPYC).", "relaxations with a learned potential, and not DFT (105 atoms): 15 s on one shared H100.", "checks of the proposed structures with the learned potential PET-MAD and D3(BJ) (108 atoms): 81 s on 8 vCPUs (AMD EPYC).", "rev-vdW-DF2 single point, with a search for lower electronic states, 2 runs (105 to 108 atoms): 181 to 224 s each on 16 vCPUs (AMD EPYC 9755, Intel Xeon).", "RPBE single point, with a search for lower electronic states, 2 runs (105 to 108 atoms): 141 to 182 s each on 16 vCPUs (AMD EPYC, Intel Xeon Platinum 8488C).", "HSE06-D3(BJ) single point, with a search for lower electronic states, 2 runs (105 to 108 atoms): 28 to 35 s each on one H100.", "ωB97M-V single point, with a search for lower electronic states, 2 runs (105 to 108 atoms): 72 to 89 s each on one H100.", "rev-vdW-DF2 single point of a molecule in the DFT code, with a search for lower electronic states (3 atoms): 11 s on 8 vCPUs (AMD EPYC 9755).", "RPBE single point of a molecule in the DFT code, with a search for lower electronic states (3 atoms): 6 s on 8 vCPUs (AMD EPYC 9755).", "HSE06-D3(BJ) single point of a molecule in the DFT code, with a search for lower electronic states (3 atoms): 13 s on 8 vCPUs (AMD EPYC 9755).", "ωB97M-V single point of a molecule in the DFT code, with a search for lower electronic states (3 atoms): 141 s on 8 vCPUs (Intel Xeon).", "rev-vdW-DF2 single points on 3 structures in the DFT code, with a search for lower electronic states (108 atoms): 314 s on 16 vCPUs (Intel Xeon).", "RPBE single points on 3 structures in the DFT code, with a search for lower electronic states (108 atoms): 403 s on 16 vCPUs (AMD EPYC).", "HSE06-D3(BJ) single points on 3 structures in the DFT code, with a search for lower electronic states (108 atoms): 92 s on one H100.", "ωB97M-V single points on 3 structures in the DFT code, with a search for lower electronic states (108 atoms): 207 s on one H100.", "r²SCAN+rVV10 force constants by finite differences in the DFT code, 4 runs (105 to 108 atoms): 1,299 to 2,793 s each on 16 vCPUs (AMD EPYC, Intel Xeon).", "r²SCAN+rVV10 force constants by finite differences in the DFT code (3 atoms): 148 s on 8 vCPUs (Intel Xeon)."]}